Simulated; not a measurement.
{"series": "Al(N(CH3)2)(hfac)* → Al(hfac)* + N(CH3)2* (hfac is hexafluoroacetylacetonate, C5HO2F6), on the clean faces of conductors", "what_changes": "the face", "about": "These values are gathered from the members' own records, and the series may have further members that aren't given here. A pair of members is compared in the methods that have both. The methods disagree on it if two put it in opposite orders, each by more than any stated margin, and it's otherwise too close to tell if one is within that margin. Signs are counted likewise. A percentage is null where the mean size is within the margin. Agreement between methods doesn't show that they're right.", "quantities": [{"quantity": "the reaction's energy, in eV", "methods_and_checks": ["Plane-wave PAW DFT. rev-vdW-DF2 made the structures and vibrations, from starts that learned potentials proposed, and r²SCAN+rVV10, optB88-vdW and RPBE are single points on those structures. optB88-vdW is close kin to rev-vdW-DF2, so their agreement shows little, and RPBE has no dispersion, so it binds large fragments too weakly. A star marks what is adsorbed. Each fragment is alone in its cell on a clean face, where a film that grows is crowded and rough. Energies are electronic, with no zero-point energy unless they say so. Against 9 binding energies of H, O and small molecules on Ru, Rh and Ir, derived from measurements, the mean absolute error was 0.33 eV (29% of the mean size) in rev-vdW-DF2, 0.49 (43%) in r²SCAN+rVV10, 0.33 (29%) in optB88-vdW and 0.29 (25%) in RPBE. In rev-vdW-DF2, all of them were too strong. RPBE's error is mostly that of NH₃ and two alkanes, which it binds too weakly or not at all. In rev-vdW-DF2, 7 differences between them of over 0.2 eV (0.61 on average) were 25% off, and 100% had the right sign. So rev-vdW-DF2 missed our pass mark (0.2 eV and 25%, with differences under 50% off and 85% right in sign). Trends between faces are barely tested. No measured case had a halogen, a precursor or a large ligand, or was on Mo or a compound. In all 26 whole reactions that were checked against tabulated enthalpies (of metal halides, carbonyls and RuO₄), all four methods put the way from the gaseous precursor to the film too far uphill, by a mean 1.6 to 1.9 eV a molecule (47% to 57% of the mean size). Their spread doesn't show this error, and how it's shared among the steps is unknown."], "members": [{"member": "η₂-CuAl(001)", "rev-vdW-DF2": 0.66, "r²SCAN+rVV10": 1.01, "optB88-vdW": 0.62, "RPBE": 0.57}, {"member": "θ-CuAl₂(001)", "rev-vdW-DF2": 0.92, "r²SCAN+rVV10": 0.77, "optB88-vdW": 1.03, "RPBE": 1.17}, {"member": "θ-CuAl₂(101)", "rev-vdW-DF2": 0.58, "r²SCAN+rVV10": 0.52, "optB88-vdW": 0.69, "RPBE": 0.54}], "agreement": {"margin": 0.05, "all methods but RPBE": {"on_each_member's_sign": {"agree": 3, "disagree": 0}, "on_each_pair's_order": {"agree": 1, "disagree": 2}}, "all methods": {"on_each_member's_sign": {"agree": 3, "disagree": 0}, "on_each_pair's_order": {"agree": 1, "disagree": 2}}, "r²SCAN+rVV10 against rev-vdW-DF2": {"on_each_member's_sign": {"agree": 3, "disagree": 0}, "on_each_pair's_order": {"agree": 2, "disagree": 1}, "mean_difference": 0.0467, "mean_absolute_difference_as_percent_of_the_mean_size": 25.9, "mean_absolute_difference_in_changes_between_members_as_percent_of_their_mean_size": 147.1}, "optB88-vdW against rev-vdW-DF2": {"on_each_member's_sign": {"agree": 3, "disagree": 0}, "on_each_pair's_order": {"agree": 2, "disagree": 1}, "mean_difference": 0.06, "mean_absolute_difference_as_percent_of_the_mean_size": 12.0, "mean_absolute_difference_in_changes_between_members_as_percent_of_their_mean_size": 44.1}, "RPBE against rev-vdW-DF2": {"on_each_member's_sign": {"agree": 3, "disagree": 0}, "on_each_pair's_order": {"agree": 2, "disagree": 0, "too_close_to_tell": 1}, "mean_difference": 0.04, "mean_absolute_difference_as_percent_of_the_mean_size": 17.6, "mean_absolute_difference_in_changes_between_members_as_percent_of_their_mean_size": 100.0}}}, {"quantity": "the barrier, as the rise from the reactants to the highest of them, the top and the products, in eV", "methods_and_checks": ["Plane-wave PAW DFT. rev-vdW-DF2 made the structures and vibrations, from starts that learned potentials proposed, and r²SCAN+rVV10, optB88-vdW and RPBE are single points on those structures. optB88-vdW is close kin to rev-vdW-DF2, so their agreement shows little, and RPBE has no dispersion, so it binds large fragments too weakly. A star marks what is adsorbed. Each fragment is alone in its cell on a clean face, where a film that grows is crowded and rough. Energies are electronic, with no zero-point energy unless they say so. Against 15 barriers of small molecules on Ru, Rh, Ir and NiAl, derived from measurements (three are those of functionals that match molecular beams, one of them RPBE), the mean absolute error was 0.41 eV (46% of the mean size) in rev-vdW-DF2, 0.50 (55%) in r²SCAN+rVV10, 0.35 (39%) in optB88-vdW and 0.16 (18%) in RPBE. On average rev-vdW-DF2 put the 7 from the gas 0.56 eV (77%) too low, the 5 splittings on the surface 0.29 eV (31%) too low and the 3 recombinations 0.28 eV (22%) too high. In rev-vdW-DF2, 29 differences between them of over 0.2 eV (0.87 on average) were 58% off, and 86% had the right sign. So rev-vdW-DF2 missed our pass mark (0.2 eV and 25%, with differences under 50% off and 85% right in sign). RPBE met it. Trends between faces are barely tested. No measured case had a halogen, a precursor or a large ligand, or was on Mo or a silicide. In all 26 whole reactions that were checked against tabulated enthalpies (of metal halides, carbonyls and RuO₄), all four methods put the way from the gaseous precursor to the film too far uphill, by a mean 1.6 to 1.9 eV a molecule (47% to 57% of the mean size). Their spread doesn't show this error, and how it's shared among the steps is unknown."], "members": [{"member": "η₂-CuAl(001)", "note": "On a rigid slab the saddle has no imaginary mode, so its lowest one is left out of the rates.", "rev-vdW-DF2": 1.15, "r²SCAN+rVV10": 1.49, "optB88-vdW": 1.08, "RPBE": 1.1}, {"member": "θ-CuAl₂(001)", "rev-vdW-DF2": 1.33, "r²SCAN+rVV10": 1.28, "optB88-vdW": 1.42, "RPBE": 1.45}, {"member": "θ-CuAl₂(101)", "rev-vdW-DF2": 1.06, "r²SCAN+rVV10": 1.08, "optB88-vdW": 1.06, "RPBE": 0.97}], "agreement": {"margin": 0.05, "all methods but RPBE": {"on_each_member's_sign": {"agree": 3, "disagree": 0}, "on_each_pair's_order": {"agree": 1, "disagree": 1, "too_close_to_tell": 1}}, "all methods": {"on_each_member's_sign": {"agree": 3, "disagree": 0}, "on_each_pair's_order": {"agree": 1, "disagree": 1, "too_close_to_tell": 1}}, "r²SCAN+rVV10 against rev-vdW-DF2": {"on_each_member's_sign": {"agree": 3, "disagree": 0}, "on_each_pair's_order": {"agree": 2, "disagree": 1}, "mean_difference": 0.103, "mean_absolute_difference_as_percent_of_the_mean_size": 11.6, "mean_absolute_difference_in_changes_between_members_as_percent_of_their_mean_size": 144.4}, "optB88-vdW against rev-vdW-DF2": {"on_each_member's_sign": {"agree": 3, "disagree": 0}, "on_each_pair's_order": {"agree": 2, "disagree": 0, "too_close_to_tell": 1}, "mean_difference": 0.00667, "mean_absolute_difference_as_percent_of_the_mean_size": 4.5, "mean_absolute_difference_in_changes_between_members_as_percent_of_their_mean_size": 59.3}, "RPBE against rev-vdW-DF2": {"on_each_member's_sign": {"agree": 3, "disagree": 0}, "on_each_pair's_order": {"agree": 3, "disagree": 0}, "mean_difference": -0.00667, "mean_absolute_difference_as_percent_of_the_mean_size": 7.3, "mean_absolute_difference_in_changes_between_members_as_percent_of_their_mean_size": 77.8}}}]}